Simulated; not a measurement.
{"formula": "Pd4Cu3Zn2", "space_group": "P-3m1", "property": "optical response and colour of a metal", "method": {"name": "r²SCAN", "program": "dft", "known_error": "In our tests on 21 metals, its reflectance near 633 nm missed the measured one by 4 percentage points in the median, but by 19 to 28 in copper, TiN and AuAl₂, and in an earlier test by 38 in VN."}, "notes": ["The spectrum is that of independent particles, without local fields or spin–orbit coupling. The free electrons' damping isn't calculated, but taken as 0.1 eV. The transitions between bands are smeared by 0.1 eV, and their lifetimes, which would smooth peaks and dips, are left out.", "A reflectance is a flat surface's at normal incidence, and the colour is that of its mirror reflection in daylight. They and ε are means over polarisations. The film is free-standing and has that mean ε, and the sunlight is AM1.5G. The sphere is far smaller than the wavelength, and a value for a range is a mean over photon energy.", "r²SCAN puts the filled d bands of Cu too high, so any transitions from them begin too low, in a true metal by some tenths of an eV.", "The lowest plasmon is taken as the first energy at which ε₁ rises through zero with an ε₂ under 2, or under 5 if that zero is sharp."], "values": {"unscreened_plasma_energy_of_free_electrons_eV": 6.38, "least_unscreened_plasma_energy_over_polarisations_eV": 6.03, "polarisation_of_plasmon_and_onset": "none, as they are those of the mean ε", "lowest_plasmon_eV": null, "interband_onset_eV": null, "reflectance_percent": {"450 nm": 55, "550 nm": 61, "633 nm": 67, "650 nm": 68}, "permittivity_at_633_nm": {"ε1": -11, "ε2": 15}, "interband_ε2": {"0.5 eV": 28, "0.75 eV": 11, "1 eV": 13, "1.25 eV": 26, "1.5 eV": 26, "2 eV": 14, "3 eV": 8.7, "5 eV": 5.0}, "plasmonic_quality_−ε1/ε2_at_633_nm": 0.74, "colour_CIELAB": {"L*": 82, "a*": 2, "b*": 6, "C*": 6}, "sunlight_absorbed_by_an_opaque_piece_percent": 32, "daylight_through_a_10_nm_film_percent": 31, "width_of_hyperbolic_range_eV": 0.0, "absorption_of_a_small_sphere_in_water_um2_per_um3": {"400 to 700 nm": 22, "700 to 1350 nm": 4.8}, "mean_interband_ε2_from_800_to_2500_nm": 19}, "structure": {"cell": {"a": 4.203, "c": 7.868}, "sites": [["Pd", "2c", 0, 0, 0.3277], ["Pd", "2d", "1/3", "2/3", 0.1126], ["Cu", "1a", 0, 0, 0], ["Cu", "2d", "1/3", "2/3", 0.4616], ["Zn", "2d", "1/3", "2/3", 0.7799]], "relaxed_in": "r²SCAN", "starting_structure": "a calculated one from the Alexandria database"}, "ground_state": {"method": "r²SCAN", "program": "dft", "energy_above_hull_meV_per_atom": 52, "magnetic_order": "none"}, "notes_on_the_results": {"notes": ["The free electrons' plasma energy is 6.38 eV (6.5 across c and 6.0 along c). The mean ε₁ first rises through zero at 6.36 eV, but with an ε₂ of 3.5 that is too damped to count as a plasmon. With such a loss a zero counts only if its width is under a fifth of its energy, and this one's width is 5.97 eV. The mean ε has no plasmon up to 24 eV.", "Up to 8 eV, the mean ε₂ of the transitions between bands has a local peak of 27 at 1.4 eV. It is already over 1 at 0.3 eV, the lowest energy that is looked at, so no onset is given.", "The absorption of a small sphere of it in water has no strong, clear peak between 0.5 and 5 eV, but rises to 85 μm² per μm³ by 5 eV. The sphere's plasmon needs ε₁ near −3.5 and a small ε₂.", "From 6.17 eV to 6.59 eV, ε₁ is negative for one polarisation and positive for another. But to count as hyperbolic it has to be larger in size than ε₂ in both, and no such range is 0.05 eV wide. Within that stretch it comes nearest at 6.30 eV, where ε is −0.28 + 3.4i across c and 0.31 + 3.6i along c.", "The remaining notes are on the crystal's structure and ground state.", "The crystal's relaxation began in space group C2/m with 9 atoms in the primitive cell, and ended within 0.03 Å of the higher symmetry of space group P-3m1."]}, "run_times": {"this_property": ["r²SCAN single point with independent-particle optics (9 atoms, 500 k-points, 138 bands, k·p interpolation between the k-points): 5.2 min on 4 vCPUs (Intel Xeon)."]}}